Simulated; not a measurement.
{"formula": "C14H20Cl2N2Na2O7S2", "space_group": "C2", "property": "electronic permittivity and Born charges", "method": {"name": "HSE06 perturbation theory, with the ions held, on the structure from r²SCAN+rVV10", "program": "dft", "known_error": "In our tests of HSE06 on 19 crystals without moments, the electronic permittivity was typically 2% from the measured one, and at worst 35% too low, but no tested crystal was molecular or hydrogen-bonded."}, "notes": ["The indices and the reflectance, at normal incidence, hold well below the gap and above the vibrations, and the polarisability is by Clausius and Mossotti's relation. A single permittivity is a mean over directions, and the single index and the reflectance follow from the mean electronic permittivity. The principal indices are listed lowest first, and the birefringence is their spread.", "Tensors have x along a and y in the plane of a and b, and a Born tensor is that of the atom at its site's listed position, with a row for each direction of the field. An element's sites are numbered in the structure's order.", "The structure's stability wasn't tested in HSE06.", "The remaining notes are on the crystal's structure and ground state.", "The gap in r²SCAN+rVV10 is typically 20 to 30% too narrow, by our tests."], "structure": {"cell": {"a": 10.746, "b": 6.477, "c": 14.363, "beta": 100.43}, "sites": [["Na", "4c", 0.1442, -0.002, 0.9748], ["C", "4c", 0.0427, 0.8678, 0.6962], ["C", "4c", 0.0972, 0.8837, 0.3361], ["C", "4c", 0.1398, 0.4165, 0.5971], ["C", "4c", 0.146, 0.9651, 0.4252], ["C", "4c", 0.1854, 0.8204, 0.2805], ["C", "4c", 0.1851, 0.3377, 0.6866], ["C", "4c", 0.2247, 0.4803, 0.5407], ["O", "2a", 0, 0.2732, 0], ["O", "4c", 0.0593, 0.8691, 0.1061], ["O", "4c", 0.2068, 0.6738, 0.9093], ["O", "4c", 0.2457, 0.1625, 0.8666], ["N", "4c", 0.0422, 0.529, 0.1683], ["H", "4c", 0.0165, 0.3663, 0.0546], ["H", "4c", 0.0385, 0.4295, 0.5734], ["H", "4c", 0.071, 0.7079, 0.7114], ["H", "4c", 0.0739, 0.955, 0.7612], ["H", "4c", 0.0929, 0.9259, 0.6421], ["H", "4c", 0.0803, 0.0181, 0.469], ["H", "4c", 0.1202, 0.2902, 0.7318], ["H", "4c", 0.1278, 0.6098, 0.8774], ["H", "4c", 0.1916, 0.5422, 0.4704], ["H", "4c", 0.2527, 0.7074, 0.8591], ["S", "4c", 0.1374, 0.7171, 0.1648], ["Cl", "4c", 0.1159, 0.3354, 0.2445]], "relaxed_in": "r²SCAN+rVV10", "starting_structure": "a measured one from the Crystallography Open Database"}, "values": {"electronic_permittivity": 2.66, "refractive_index": 1.63, "principal_refractive_indices": [1.583, 1.623, 1.684], "birefringence": 0.102, "reflectance_below_the_gap": 0.057, "electronic_polarisability_Å3_per_formula_unit": 41.8, "electronic_permittivity_tensor": [[2.76, 0, 0.1], [0, 2.5, 0], [0.1, 0, 2.71]], "born_charges_e": [{"site": "Na", "mean": 1.26, "tensor": [[1.12, 0.11, -0.01], [0.12, 1.13, -0.01], [-0.03, 0, 1.53]]}, {"site": "C1", "mean": -0.08, "tensor": [[-0.12, 0.07, -0.2], [0.03, -0.07, -0.01], [-0.11, 0.01, -0.05]]}, {"site": "C2", "mean": 0.15, "tensor": [[0.49, 0.12, 0.38], [-0.04, -0.06, 0.01], [0.03, 0.05, 0.03]]}, {"site": "C3", "mean": -0.15, "tensor": [[-0.01, -0.12, 0.17], [0, -0.19, 0.05], [0.02, 0, -0.25]]}, {"site": "C4", "mean": -0.2, "tensor": [[-0.22, -0.18, -0.37], [-0.07, -0.21, 0.01], [-0.11, 0.07, -0.17]]}, {"site": "C5", "mean": -0.38, "tensor": [[-0.35, -0.04, 0.03], [-0.14, -0.39, 0.03], [-0.08, -0.12, -0.41]]}, {"site": "C6", "mean": -0.11, "tensor": [[-0.12, 0.08, -0.17], [-0.07, -0.15, 0.04], [0.18, -0.01, -0.04]]}, {"site": "C7", "mean": 0.05, "tensor": [[0.16, 0.03, -0.02], [0.03, -0.1, -0.11], [0.01, -0.08, 0.08]]}, {"site": "O1", "mean": -1.19, "tensor": [[-0.85, 0, -0.2], [0, -0.97, 0], [-0.05, 0, -1.76]]}, {"site": "O2", "mean": -1.41, "tensor": [[-1.03, 0.24, -0.31], [0.1, -1.54, 0.35], [-0.38, 0.58, -1.67]]}, {"site": "O3", "mean": -1.01, "tensor": [[-1.26, -0.1, -0.07], [-0.13, -0.91, 0.06], [-0.08, -0.01, -0.87]]}, {"site": "O4", "mean": -1.32, "tensor": [[-1.71, -0.2, 0.35], [-0.06, -0.99, 0.19], [0.52, 0.19, -1.27]]}, {"site": "N", "mean": -1.06, "tensor": [[-1.0, -0.3, -0.15], [-0.71, -1.18, -0.54], [-0.03, -0.48, -1.0]]}, {"site": "H1", "mean": 0.62, "tensor": [[0.32, 0.09, 0.16], [0, 0.45, 0.4], [0.03, 0.48, 1.09]]}, {"site": "H2", "mean": 0.07, "tensor": [[-0.06, 0.03, -0.03], [0.01, 0.16, 0.07], [-0.05, 0.03, 0.11]]}, {"site": "H3", "mean": 0.05, "tensor": [[0.02, 0, -0.08], [0, 0, 0.03], [-0.06, 0.03, 0.13]]}, {"site": "H4", "mean": 0.07, "tensor": [[0.06, 0.03, -0.01], [0.05, 0.12, -0.1], [-0.01, -0.07, 0.04]]}, {"site": "H5", "mean": 0.02, "tensor": [[-0.03, -0.06, 0.16], [-0.02, 0.11, 0.11], [0.04, 0.06, -0.02]]}, {"site": "H6", "mean": 0.06, "tensor": [[-0.01, 0.08, 0.08], [0.07, 0.14, -0.07], [0.09, -0.07, 0.04]]}, {"site": "H7", "mean": 0.17, "tensor": [[0.21, -0.02, 0.04], [-0.05, 0.19, 0.01], [0, 0.02, 0.11]]}, {"site": "H8", "mean": 0.59, "tensor": [[1.01, 0.16, 0.27], [0.18, 0.37, 0.04], [0.28, 0.07, 0.39]]}, {"site": "H9", "mean": 0.09, "tensor": [[0.09, 0.03, -0.04], [0.02, 0.18, 0.03], [-0.03, 0.04, -0.01]]}, {"site": "H10", "mean": 0.46, "tensor": [[0.57, 0.08, -0.16], [0.14, 0.49, -0.17], [-0.13, -0.07, 0.33]]}, {"site": "S", "mean": 2.95, "tensor": [[2.67, 0.08, 0.01], [0.73, 3.19, 0.32], [-0.04, 0.03, 2.98]]}, {"site": "Cl", "mean": -0.28, "tensor": [[-0.37, 0.03, 0.09], [0.21, -0.25, 0.09], [-0.04, 0.07, -0.24]]}]}, "ground_state": {"method": "r²SCAN+rVV10", "program": "dft", "energy_above_hull_meV_per_atom": 270, "magnetic_order": "none"}, "notes_on_the_results": {"notes": ["Light that passes straight through the layers has indices of 1.583 and 1.660, which differ by 0.077.", "The remaining notes are on the crystal's structure and ground state.", "Its volume ends 5% smaller than in the measured structure from which it began. The calculation leaves out thermal and zero-point expansion."]}, "run_times": {"this_property": ["HSE06 single point (49 atoms, 9 k-points): 23 s on 16 vCPUs (Intel Xeon).", "HSE06 DFPT permittivity and Born charges with their ground state (49 atoms, 9 k-points, further k-points of its own for the field's response): 2.5 min on 32 vCPUs (Intel Xeon).", "Together these used 85 vCPU-minutes."]}}